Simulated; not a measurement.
{"formula": "Mn24Co5", "space_group": "P1", "property": "magnetic moments under pressure", "method": {"name": "r²SCAN, from cells of slightly less and more volume with the shape and atoms relaxed, at 0 K", "program": "dft", "known_error": "In our tests of r²SCAN on three strongly magnetic metals, the net moment's fall with pressure was within 12% of the measured one in two of them, but three times too small in YFe₂, and in 29 crystals whose d ln m/d ln V was 1 or more, another meta-GGA found no magnetic order in half, and typically differed by a factor of two in the rest."}, "notes": ["r²SCAN can give V, Cr or Mn moments that are too large, or that the real metal lacks, and may then make it far too soft. In one test, on ten metals in which a third or more of the atoms were of those elements and had at least 1 μB, three bulk moduli were 24 to 43% below the measured ones, and the rest within 18%.", "The remaining notes are on the crystal's structure and ground state.", "r²SCAN puts the magnetic metals Cr, Fe and Co too low in energy beside many of their compounds, so one that has been made can seem unstable, most of all where that element is among its competing phases.", "r²SCAN can give a metal moments that are too large, or that the real one lacks, and can choose the wrong order.", "r²SCAN's large moments on Mn made several metals' volumes over 5% too large in our tests."], "caution": "Some of these results are doubtful; see the notes after them.", "values": {"log_moment_slope_with_log_volume": 0.89, "hydrostatic_bulk_modulus_GPa": 83.1}, "structure": {"cell": {"a": 7.912, "b": 7.917, "c": 7.974, "alpha": 109.01, "beta": 108.79, "gamma": 109.96}, "sites": [["Mn", "1a", 0, 0, 0], ["Mn", "1a", 0.0001, 0.3684, 0.6377], ["Mn", "1a", 0.0117, 0.5617, 0.2012], ["Mn", "1a", 0.1873, 0.9688, 0.327], ["Mn", "1a", 0.1895, 0.6772, 0.605], ["Mn", "1a", 0.1887, 0.9977, 0.8124], ["Mn", "1a", 0.1924, 0.1857, 0.6436], ["Mn", "1a", 0.3678, 0.725, 0.3621], ["Mn", "1a", 0.3718, 0.1922, 0.2034], ["Mn", "1a", 0.3889, 0.5645, 0.8366], ["Mn", "1a", 0.4714, 0.039, 0.6843], ["Mn", "1a", 0.5039, 0.3606, 0.6033], ["Mn", "1a", 0.5068, 0.9846, 0.0116], ["Mn", "1a", 0.5622, 0.7385, 0.176], ["Mn", "1a", 0.5648, 0.5474, 0.3786], ["Mn", "1a", 0.5884, 0.083, 0.4089], ["Mn", "1a", 0.5896, 0.7612, 0.7192], ["Mn", "1a", 0.7919, 0.3714, 0.3256], ["Mn", "1a", 0.8005, 0.6761, 0.0032], ["Mn", "1a", 0.8132, 0.3513, 0.8074], ["Mn", "1a", 0.8372, 0.1885, 0.0135], ["Mn", "1a", 0.8741, 0.0533, 0.2935], ["Mn", "1a", 0.8762, 0.6512, 0.6893], ["Mn", "1a", 0.9027, 0.7695, 0.4098], ["Co", "1a", 0.1798, 0.3662, 0.3555], ["Co", "1a", 0.1886, 0.7195, 0.0021], ["Co", "1a", 0.1943, 0.3685, 0.0086], ["Co", "1a", 0.5442, 0.3663, 0.0044], ["Co", "1a", 0.839, 0.0073, 0.656]], "relaxed_in": "r²SCAN", "starting_structure": "a calculated one from the Alexandria database"}, "ground_state": {"method": "r²SCAN", "program": "dft", "energy_above_hull_meV_per_atom": 201, "magnetic_order": "antiferromagnetic"}, "notes_on_the_results": {"notes": ["Those differ slightly, which adds to the error of any difference between the runs, and can by itself fail a check.", "With 2% less and more volume (steps of 0.02 in ln V), and the shape and atoms relaxed, in the same magnetic order, the pressure changes by +1.73 and −1.60 GPa, which is a bulk modulus of 83.1 GPa. Each 1% of volume changes a by 0.36%, b by 0.35% and c by 0.31%, and the angles too.", "The integral of the spin density's size, which is 3.29 μB per atom, changes by −1.84% when squeezed and by +1.74% when stretched, so d ln m/d ln V is 0.89.", "The remaining notes are on the crystal's structure and ground state.", "The crystal's structure is within 0.1 Å of space group C2.", "The crystal's relaxation began in space group I-43m with 29 atoms in the primitive cell, and didn't keep that symmetry.", "A non-collinear magnetic order, of which none was calculated, is likely to be lower."]}, "run_times": {"this_property": ["r²SCAN relaxation in a fixed cell, 5 runs (58 atoms, 140 k-points, spin-polarised): from 7.1 min (4 steps) to 29 min (7 steps) on 32 vCPUs, summing to 81 min.", "r²SCAN relaxation in a fixed cell, 4 runs (58 atoms, 140 k-points, spin-polarised): from 64 min (2 steps) to 3.2 h (5 steps) on 32 vCPUs (Intel Xeon), summing to 8.8 h.", "Together these used 324 vCPU-hours."]}}